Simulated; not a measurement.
{"formula": "ScInO3", "space_group": "R-3", "property": "point defect", "of": {"defect": "In on Sc's site"}, "method": {"name": "r²SCAN supercell at one k-point, searched from several starting structures in PBEsol, corrected for its size, and set against HSE06's band edges", "program": "VASP 6.6.1, with our DFT code for the band edges and the permittivity, and pydefect 0.10.1 for the correction", "known_error": "This sort of defect wasn't checked systematically, but donors' levels deeper than 0.1 eV were 0.4 eV from measured ones on average, and anion vacancies' 0.6 eV; formation energies were 0.5 eV off for Schottky and Frenkel pairs, nearly all in halides, and a like calculation of neutral oxygen vacancies was 0.8 eV off."}, "notes": ["Charges from +2 to −2 were calculated, in a supercell of 60 atoms whose images lie 9.6 Å apart. There, at one mean-value k-point, away from Γ, VASP relaxed 16 defect structures with PBEsol, and then, with r²SCAN, the best at each charge that the defect held. A relaxation stops, often at its first step in the second functional, once it is predicted to gain under 4 meV more in the first or 8 meV in the second, and that gain is counted. One that runs out of steps may have up to 50 meV left. The size correction (after Kumagai and Oba) uses a static permittivity of 14.4 to 16.0 by axis.", "O₂ is taken as no richer than at 1000 K and 1 bar, and all else is at 0 K.", "An electron that might trap itself beside it wasn't sought. Only the nearest neighbours are listed, so longer bonds may be left out. HSE06 often makes so wide a gap too narrow, by a few tenths of an eV or, in the widest, by over 2 eV, so levels may lie further from one edge or both than is given, and one just inside the true gap may be missed. The edges' error also passes into the formation energies of charged states, and of those with a shallow or localised carrier.", "The remaining notes are on the crystal's structure and ground state.", "The gap in r²SCAN is typically 20 to 30% too narrow, by our tests."], "caution": "Some of these results are doubtful; see the notes after them.", "values": {"host_band_gap_eV": 4.88, "stable_charges": [0], "transition_levels": [], "formation_energy_with_fermi_level_at_valence_band_top_eV": {"0": 0.07}, "formation_energy_with_fermi_level_in_mid_gap_eV": 0.07, "growth_for_these_energies": {"favours_the_defect": "most", "chemical_potentials_from_elements_at_0_K_eV": {"In": -2.98, "Sc": -7.99}, "in_equilibrium_with": ["the phases into which the crystal would decompose, in its place", "solid In₂O₃ from the Materials Project", "solid Sc₂O₃ from the Materials Project"]}}, "structure": {"cell": {"a": 5.418, "c": 14.408}, "sites": [["Sc", "6c", 0, 0, 0.1455], ["In", "6c", 0, 0, 0.3579], ["O", "18f", 0.0082, 0.3029, 0.7519]], "relaxed_in": "r²SCAN", "starting_structure": "a calculated one from the Open Quantum Materials Database"}, "ground_state": {"method": "r²SCAN", "program": "our DFT code", "energy_above_hull_meV_per_atom": 37, "magnetic_order": "none"}, "notes_on_the_results": {"notes": ["Aligned by the mean electrostatic potential, HSE06's valence-band top lies 0.70 eV below r²SCAN's, and its conduction-band bottom 0.27 eV above r²SCAN's, whose gap is 3.91 eV with the supercell's settings. Unless it is said below, a deep level stays put while those edges move, so its depth changes by that edge's shift.", "At a charge of 0, it has 6 O at 2.11 to 2.25 Å, where Sc had 6 O at 2.07 to 2.19 Å. At a charge of +1 the defect has the localised hole. 62% of its orbital is on one O, with 6% on another O nearby. The first O's bond to Sc, of 2.07 Å, lengthens by 0.11 Å, and its 3 bonds to In, of 2.12 to 2.26 Å, lengthen by between 0.03 and 0.17 Å.", "These energies put the crystal 37 meV per atom above its competing phases of other formulas, so it is taken as level with them, which narrows the chemical potentials' range or fixes them.", "The following capture's numbers are only for information, and aren't settled, since the energy of one of its two charges isn't. At a charge of +1 the defect can capture an electron from the conduction-band bottom, which frees 4.45 eV. The atoms then move, by 2.1 amu^½ Å in mass-weighted distance, and give 0.84 eV to phonons, so the emission peaks at 3.60 eV. Of that relaxation, 0.33 eV is the correction for the cell's size, mostly for the ions' polarisation beyond it. The motion and its forces are only those within the cell. By the forces that set off that motion, the phonons' mean energy is 49 meV, and so the Huang–Rhys factor is 17. That makes the band 0.48 eV wide at half its height in the cold, and 0.56 eV at 300 K. The two states' parabolas cross 3.8 eV up, which is the classical barrier to capture without light. Any error in HSE06's gap passes into these energies.", "A hole traps itself beside it by 0.43 eV, and in the perfect crystal by 0.43 eV, so the defect hardly binds it, and the energy and levels at a charge of +1 aren't counted.", "These numbers aren't settled, and are only for information. With the Fermi level at the valence-band top, the formation energy came out at −0.36 eV at a charge of +1. A localised carrier's energy is from an orbital of the distorted cell without it, and moves with its band edge from r²SCAN to HSE06. Counted from the valence-band top, the runs put the level (+1/0) at 0.43 eV."]}, "run_times": {"this_property": ["Our DFT code, r²SCAN single point (10 atoms, 98 k-points): 6 s on 4 vCPUs (Intel Xeon 6975P-C).", "Our DFT code, HSE06 single point with band energies (10 atoms, 50 k-points, bands at 2 k-points): 25 s on 16 vCPUs (AMD EPYC).", "Our DFT code, r²SCAN single point with band energies (10 atoms, 196 k-points, bands at 4 k-points): 4 s on 4 vCPUs (AMD EPYC 9R45).", "Our DFT code, r²SCAN DFPT Γ-point phonons, permittivity and Born charges with their ground state (10 atoms, 98 k-points, further k-points of its own for the field's response): 34 s on 4 vCPUs (Intel Xeon Platinum 8488C).", "pydefect, finite-size charge corrections, 18 runs: 2 to 3 s each on 4 vCPUs (AMD EPYC), summing to 42 s.", "Its runs, timed or not, include those on the perfect crystal, and any on an element, but not those behind its hull of competing phases."]}}